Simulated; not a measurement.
{"material": "amorphous Si₆₄N₂₆C₁₀ at 2.445 g/cm³", "nominal_atomic_percent": {"C": 10.0, "N": 26.0, "Si": 64.0}, "how_its_cells_were_made": "Learned potentials (NEPs) cooled 6 melts of about 100 atoms (starting temperature 3300 to 4200 K) at 7.3 to 33 K/ps, at the stated density. Of several coolings of each, the amorphous one of lowest energy was annealed by the learned potential PET-MAD. The amorphous ones were 2 from NEP89 and 4 from the NEP fitted to PBEsol. VASP, in r²SCAN+rVV10 without spin, then relaxed each glass's atoms at 0 K. Springs hindered gas molecules from forming while it was hot. The density is an input. So fast a quench leaves far more dangling bonds than a real film has, and the composition may really crystallise or unmix.", "cells": 6, "density": {"method": "It's an input.", "g_per_cm3": 2.45}, "pressure": {"method": "The static pressure at that density, in r²SCAN+rVV10 by our DFT code.", "known_error": "It was within 1.5 GPa of VASP's in 19 films. It depends on the quench, and isn't a prediction of a deposited film's stress.", "gpa": -4.8}, "thermal_conductivity": {"method": "Calculated by the harmonic theory of Allen and Feldman, in r²SCAN+rVV10 without spin, by our plane-wave PAW DFT code. That relaxed each cell's atoms again at its volume, to 0.003 eV/Å, and found its force constants by perturbation theory, at 500 eV and the k-point (¼, ¼, ¼). They were interpolated to 4×4×4 wavevectors, with the long-ranged forces of the Born charges. Those forces are left out in cells 3, 4, 5 and 6, and the levels there are smeared by 0.05 eV. A mode's diffusivity sums its couplings to the others by the heat flux, and we gave that sum's delta function a Gaussian's standard deviation of 1.3 to 1.4 meV, which is four spacings of the lower half of the modes. The modes have Bose–Einstein statistics, and the structure is frozen at every temperature. Anharmonicity, the long free paths of sound waves, any electrons' heat and a film's interfaces are left out.", "known_error": "It failed its check, and can read far too low. For 17 films of silicon nitride, silicon and carbon at room temperature, it gave a median 0.7 of the measured value, and 0.4 to 1.0 for eight in ten. It told them apart no better than one constant does. Hydrogenated silicon came out at a third of the measured value, and a bulk diamond-like carbon at under a tenth. Three carbon films read 0.8 to 1.5 at room temperature, and 0.4 to 0.9 at 100 K.", "numerical_tests": "In tests on ten networks' cells, more k-points moved the value at 300 K by 1% or less, and the Born charges' forces by up to 3%. Twice the atoms raised silicon's by 11%. VASP's force constants, with our own sum, agreed within about 1% in one cell.", "cautions": ["Some of these results are doubtful; see the notes after them."], "at_300_k_w_per_m_k": 0.88, "its_standard_error_over_the_cells": 0.008, "by_cell_at_300_k_w_per_m_k": {"1": 0.904, "2": 0.874, "3": 0.893, "4": 0.881, "5": 0.88, "6": 0.846}, "thermal_diffusivity_at_300_k_mm2_per_s": 0.491, "by_temperature_w_per_m_k": {"100 K": 0.427, "150 K": 0.619, "200 K": 0.744, "250 K": 0.825, "300 K": 0.88, "400 K": 0.945, "500 K": 0.98, "600 K": 1.0}, "notes_on_the_results": {"cautions": ["In every cell, halving or doubling the Gaussian changes the value at 100 K by 15 to 18%.", "Cell 3: Its response to a field was very uneven, or off by over 10% by the program's estimate, so it was run again without the field.", "Cell 5: Its response to a field was very uneven, or off by over 10% by the program's estimate, so it was run again without the field."]}}, "minimum_thermal_conductivity": {"method": "Cahill and Pohl's formula, for comparison, with the speeds of sound from Voigt's averages of VASP's r²SCAN+rVV10 elastic constants. For those a learned potential proposed how the ions follow a strain.", "known_error": "For 17 films, the value at 300 K was a median 0.75 of the measured one, and 0.55 to 1.5 for eight in ten. It told them apart no better than one constant does.", "longitudinal_and_transverse_speeds_km_per_s": [8.37, 5.16], "at_300_k_w_per_m_k": 1.3, "at_high_temperature_w_per_m_k": 1.7}, "thermodynamics": {"method": "Our harmonic sums over the same r²SCAN+rVV10 modes of our DFT code, at constant volume.", "known_error": "They weren't checked against measurements. They leave out anharmonicity, expansion, the glass transition and the configurational entropy.", "heat_capacity_j_per_g_k": {"100 K": 0.228, "150 K": 0.396, "200 K": 0.536, "250 K": 0.646, "300 K": 0.732, "400 K": 0.85, "500 K": 0.921, "600 K": 0.966}, "vibrational_entropy_at_300_k_j_per_k_and_mole_of_atoms": 14.4, "zero_point_energy_mev_per_atom": 86.5}, "vibrations": {"method": "Our sums over the same harmonic r²SCAN+rVV10 modes and Allen–Feldman diffusivities of our DFT code, with the cells pooled. A participation ratio is 1 where all atoms share a mode's energy equally.", "known_error": "They weren't checked against measurements. In four cells of various glasses, VASP's wavenumbers agreed within about 5 cm⁻¹ (root mean square). So small a cell describes the lowest band poorly, and overstates a localised mode's participation ratio.", "columns": ["per cent of the modes", "their mean diffusivity in mm²/s", "per cent of the conductivity at 300 K", "their mean participation ratio at Γ", "per cent of the infrared intensity at Γ, by the Born charges of cells 1 and 2"], "by_wavenumber_per_cm": {"0 to 100": [1.9, 2.204, 12.7, 0.11, 0.2], "100 to 200": [13.5, 0.734, 28.8, 0.38, 0.9], "200 to 300": [15.4, 0.613, 25.5, 0.48, 1.5], "300 to 400": [16.7, 0.465, 18.8, 0.46, 3.0], "400 to 500": [15.3, 0.273, 8.8, 0.38, 4.8], "500 to 600": [9.4, 0.174, 2.9, 0.26, 7.6], "600 to 700": [6.2, 0.101, 0.9, 0.16, 8.6], "700 to 800": [7.2, 0.072, 0.6, 0.11, 27.0], "800 to 900": [7.9, 0.099, 0.7, 0.13, 27.5], "900 to 1000": [4.8, 0.068, 0.2, 0.09, 15.1], "1000 to 1100": [1.2, 0.044, 0.0, 0.05, 3.3], "1100 to 1200": [0.3, 0.001, 0.0, 0.02, 0.5], "1200 to 1300": [0.1, 0.0, 0.0, 0.02, 0.0], "1300 to 1400": [0.1, 0.0, 0.0, 0.02, 0.0], "1400 to 1500": [0.1, 0.0, 0.0, 0.02, 0.0], "1500 to 1600": [0.1, 0.0, 0.0, 0.02, 0.0], "1900 to 2000": [0.1, 0.0, 0.0, 0.02, 0.0]}}, "run_times": ["r²SCAN+rVV10 relaxation, perturbation theory with a field and Allen–Feldman sums in our DFT code, 4 runs (100 atoms): 729 to 778 s each on 16 vCPUs (AMD EPYC).", "r²SCAN+rVV10 relaxation, perturbation theory and Allen–Feldman sums in our DFT code, 4 runs (100 atoms): 556 to 583 s each on 16 vCPUs (AMD EPYC)."]}